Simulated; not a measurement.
{"formula": "K2ReH9", "space_group": "P-62m", "property": "the gap in a hybrid whose exact exchange follows the crystal's screening at every distance", "method": {"name": "a range-separated dielectric-dependent hybrid, starting from the crystal as relaxed in r²SCAN", "program": "dft", "run_in": "DD-RSH-CAM with spin–orbit coupling", "in_general": "DD-RSH-CAM (Chen et al., 2018, Phys. Rev. Materials 2, 073803) has full exact exchange at short range, and at long range a share 1/ε∞, by r²SCAN. Elements beyond Ni bring spin–orbit coupling, except beside some lanthanides. Zero-point motion is omitted. On 37 semiconductors without O or Cu, at measured cells, its mean error was 0.16 eV, and plain HSE06's 0.22. Many oxides' gaps are 0.5 to 1 eV too wide. The DFT code gives the permittivity, the screening and the levels. Our own scripts fit the range, and find the band edges, taking levels between the k-mesh's points from a like hybrid of shorter range.", "caveats": ["Where a band edge is made of d levels whose shell isn't full, DD-RSH-CAM's gap can be far too wide: by 1 to 3 eV in the monoxides from MnO to NiO (Liu et al., 2020, J. Phys.: Condens. Matter 32, 015502). In our tests it is 0.7 eV too wide in TiO₂, whose shell is empty, and in LiCoO₂, whose cobalt has no moment, it is 6.5 eV where HSE06 gives 4.2."]}, "notes": ["The DFT code calculated the crystal as relaxed in r²SCAN, with no atom moved, and made its orbitals self-consistent in the dielectric-dependent hybrid DD-RSH-CAM. Here its share of exact exchange falls from 100% at short range to 37.2% at long range, and the rest is PBE's. The share is half way down when two electrons are 0.38 Å apart.", "Where a band edge is made of d levels whose shell isn't full, DD-RSH-CAM's gap can be far too wide: by 1 to 3 eV in the monoxides from MnO to NiO (Liu et al., 2020, J. Phys.: Condens. Matter 32, 015502). In our tests it is 0.7 eV too wide in TiO₂, whose shell is empty, and in LiCoO₂, whose cobalt has no moment, it is 6.5 eV where HSE06 gives 4.2."], "values": {"band_gap_by_DD-RSH-CAM_in_eV": 8.24, "excess_of_the_least_direct_gap_over_the_band_gap_by_DD-RSH-CAM_in_eV": 0.12, "electronic_permittivity_by_r²SCAN": 2.69, "inverse_range_of_the_screening_in_Å⁻¹": 1.26}, "structure": {"cell": {"a": 9.508, "c": 5.516}, "sites": [["K", "3f", 0.408, 0, 0], ["K", "3g", 0.7372, 0, 0.5], ["Re", "1a", 0, 0, 0], ["Re", "2d", "1/3", "2/3", 0.5], ["H", "3f", 0.8241, 0, 0], ["H", "6i", 0.1271, 0, 0.2155], ["H", "6k", 0.1435, 0.51, 0.5], ["H", "12l", 0.2228, 0.6909, 0.2786]], "relaxed_in": "r²SCAN", "starting_structure": "a measured one from the Crystallography Open Database"}, "notes_on_the_results": {"notes": ["The share at long range is the inverse of the electronic permittivity, which by perturbation theory in r²SCAN is 2.69, the mean of the principal values 2.68, 2.69 and 2.69.", "The inverse range, μ = 1.26 Å⁻¹, is fitted to the screening, as calculated at 1798 wavevectors in the random-phase approximation on r²SCAN's bands.", "Band gap in DD-RSH-CAM, with spin–orbit coupling: 8.24 eV, indirect, from a point near k = (0.17, 0, 0.5) to Γ. The least direct gap is 8.36 eV, at a point near k = (0.5, 0, 0.33). Without the coupling the band gap is 8.37 eV. The change that the coupling makes was found on a coarser k-mesh. Here k is in the reciprocal axes of the conventional cell."]}, "run_times": {"this_calculation": ["r²SCAN DFPT permittivity and Born charges with their ground state (36 atoms, 36 k-points, further k-points of its own for the field's response): 10 s on 16 vCPUs (AMD EPYC).", "RPA@r²SCAN dielectric matrix at one q-point with its ground state (36 atoms, 2 k-points, 1,801 empty bands, 150 eV screening cutoff): 42 s on 16 vCPUs (AMD EPYC).", "DD-RSH-CAM single point, 2 runs (36 atoms): 28 s (12 k-points) and 61 s (16 k-points) on 16 vCPUs.", "DD-RSH-CAM's screened stand-in single point with band energies, 2 runs (36 atoms): 91 s (12 k-points, bands at 4 k-points) and 1.9 min (16 k-points, bands at 2 k-points) on 16 vCPUs (Intel Xeon).", "DD-RSH-CAM+SOC single point (36 atoms, 12 k-points): 5.2 min on 16 vCPUs (Intel Xeon).", "DD-RSH-CAM's screened stand-in+SOC single point with band energies (36 atoms, 12 k-points, bands at 3 k-points): 2.2 min on 32 vCPUs (AMD EPYC).", "Together these used 4.1 vCPU-hours."]}}